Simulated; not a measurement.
{"material": "A free film of antipolar orthorhombic (Pbca) HfO2 with (010) faces, 6 layers of cations thick, at +1.5% biaxial strain, bare", "series": ["A free film of antipolar orthorhombic (Pbca) HfO2 with (010) faces, 6 layers of cations thick, bare. What changes is the strain.", "A free film of HfO2 with faces that come from the fluorite cube's {100}, 6 layers of cations thick, at +1.5% biaxial strain, bare. What changes is the phase and its face.", "A free film of a compound in the phase antipolar orthorhombic (Pbca) with (010) faces, 6 layers of cations thick, at +1.5% biaxial strain, bare. What changes is the compound."], "method": "Plane-wave PAW DFT in VASP 6.6.1, with static nuclei and a 600 eV cutoff, on a neutral periodic film of Hf24O48 with 14 Å of vacuum and a dipole correction. It was cut from the crystal's r²SCAN+rVV10 structure (indexed on a cell of 9.976, 5.215 and 5.042 Å at 90.0°, 90.0° and 90.0°), with a face of 5.117 × 10.126 Å at 90.0°. Energies are on a 2×1 k-mesh that is shifted off Γ. Levels are on a 2×2 one with Γ, which can miss a band's edge, and so are HSE06's energies, as differences from r²SCAN+rVV10's. One-shot HSE06 is HSE06's energy and levels on r²SCAN+rVV10's orbitals, without self-consistency. There is no vibrational energy, substrate or electrode. The learned potential PET-MAD, with an electrostatic term of ours, relaxed 1663 arrangements of a face on 5 cuts of the crystal, with the inside held, and then 70 whole films. It also relaxed 16 starts made from the forms that like films take at another thickness or strain, in a smaller cell or in a like compound. With steps from PET-MAD, r²SCAN+rVV10 relaxed 5 structures, and this is the lowest that keeps the phase. The others ended +0.01, +0.05, +0.33 and -1.06 eV from it. No larger cell was searched, and no other phase unless this film or a like one fell into it. Every atom was free, with no symmetry. The other functionals' values are single points on that structure and on its crystal's. By our own marks, a film keeps its phase if at most a twentieth of its middle layers' bonds break, as few are new, and as vectors they lie within 0.35 Å of the crystal's on average. A bond that moves by over 1.2 Å counts as broken.", "known_errors": ["r²SCAN+rVV10's bare surface energies, as means over Wulff shapes, against 17 measured on oxides, nearly all by calorimetry on powders: 28% off on average (our mark is 25%), and 7 are too large in size; the changes between them are 79% off (mark 50%), and 37 of 49 go the right way. This missed our marks. The measurements disagree too: monoclinic ZrO2 has 3.45 J/m² by its heat of solution (Radha et al., 2009), and 1.93 by that of adsorbing water (Drazin and Castro, 2015).", "r²SCAN+rVV10's shifts of the outer atoms, against 18 from diffraction on TiO2, Al2O3, MgO and ZnO: 64% off on average (our mark is 40%), and 12 are too large in size; 16 of 18 have the right sign. This missed our marks.", "The crystals' ionisation energies in HSE06, one-shot or self-consistent, against 9 from photoemission on oxides and GaN: 7% off on average (our mark is 10%), and 3 are too large in size; the changes between them are 71% off (mark 50%), and 24 of 27 go the right way. This missed our marks.", "A search with twice the effort, from another seed, found a lower form, by over 0.02 J/m², in 0 of 40 bare films that keep their phase. The largest gain was 0.00 J/m², or 0% of their mean surface energy.", "The records give the forms so found, but a film with no such start may have missed as much.", "In PBEsol, Quantum ESPRESSO's energies for each area differ from VASP's by 1.1% on average, in 82 of our bare films.", "On average over the 348 of our bare HfO2 films that had both, one-shot HSE06 differs from self-consistent HSE06 by 0.3% in the energy for each area, +0.05 eV (+0.6%) in the ionisation energy and +0.13 eV (+2.5%) in the gap.", "Another code, our DFT code, with its own PAW files, puts the polar, antipolar and tetragonal crystals' r²SCAN+rVV10 energies over the monoclinic's within 2.1 meV per cation of VASP's, and within 3.5%."], "doubts": ["Some of these results are doubtful; see the notes after them."], "thickness_at_the_crystal's_density_nm": 1.55, "r²SCAN+rVV10_phase": "Of the 84 bonds that its middle has as cut, it has broken 2, and it has made 0 new. As vectors they lie 0.15 Å from the crystal's. The coordination there is 6.7. So it keeps its phase. It is only metastable, as another film that was found lies 1.06 eV a cell (44 meV per cation) lower in r²SCAN+rVV10, at the same lattice. Of the 84 bonds that that one's middle has as cut, it has broken 8, and it has made 4 new. As vectors they lie 0.61 Å from the crystal's. The coordination there is 6.9. So it has left its phase, as it was cut. Of the compound's crystals that we calculated, each turned and strained to fit, the nearest to its middle is antipolar orthorhombic (Pbca), with the atoms a root-mean-square 0.44 Å off, and the next is rhombohedral (R3), at 0.55 Å. That is no close fit.", "energies": {"about": "The film's energy over that of its crystal under the same strain, for the area of its two faces, so it's their mean.", "surface_energy_J_per_m2": {"r²SCAN+rVV10": 2.065, "r²SCAN": 1.772, "PBEsol": 1.643, "LDA": 1.888, "one-shot HSE06": 1.555, "spread_as_percent_of_the_main_value": 25}, "the_compound's_usual_phase": "monoclinic (P2₁/c)", "the_film's_energy_over_that_phase's_crystal_meV_per_cation": {"r²SCAN+rVV10": 600.9, "r²SCAN": 535.0, "PBEsol": 503.4, "LDA": 576.5, "one-shot HSE06": 492.4}, "its_own_crystal's_part_of_that_meV_per_cation": {"r²SCAN+rVV10": 44.2, "r²SCAN": 57.3, "PBEsol": 60.6, "LDA": 67.7, "one-shot HSE06": 73.2}}, "r²SCAN+rVV10_stress": {"about": "The film's stress beyond its crystal's, as the mean of its two faces. It's positive where a face would shrink, and x is along the cell's first axis.", "surface_stress_N_per_m": {"xx": -5.13, "yy": -3.51, "xy": -1.45}, "the_crystal's_own_GPa": {"xx": 6.83, "yy": 6.29, "xy": 0.0}}, "levels_eV": {"the_top's_vacuum_over_the_bottom's": {"r²SCAN+rVV10": 0.0, "r²SCAN": 0.0, "PBEsol": 0.0, "LDA": 0.0}, "about_the_edges": "Against the vacuum beside each face. The film's own edges are its last filled and first empty levels, wherever in the film they lie. The crystal's edges are those of the bulk, placed by the mean potential at the middle layers' cations, so they leave out surface states and confinement.", "the_film's_own_edges": {"r²SCAN+rVV10": {"top": {"ionisation_energy": 8.37, "electron_affinity": 3.83}, "bottom": {"ionisation_energy": 8.37, "electron_affinity": 3.83}, "gap": 4.55}, "one-shot HSE06": {"top": {"ionisation_energy": 9.13, "electron_affinity": 3.35}, "bottom": {"ionisation_energy": 9.13, "electron_affinity": 3.35}, "gap": 5.79}}, "the_crystal's_edges": {"r²SCAN+rVV10": {"top": {"ionisation_energy": 8.56, "electron_affinity": 3.78}, "bottom": {"ionisation_energy": 8.56, "electron_affinity": 3.78}, "gap": 4.78}, "one-shot HSE06": {"top": {"ionisation_energy": 9.32, "electron_affinity": 3.28}, "bottom": {"ionisation_energy": 9.32, "electron_affinity": 3.28}, "gap": 6.04}}}, "r²SCAN+rVV10_structure": {"about": "Coordinations are Hoppe's effective ones, with their weighted bond lengths. An anion's charge is Bader's, with its hydrogens'. A face's anions are those down to 1.2 Å under its outer layer of cations.", "space_group_within_0.05_A": "Pc", "its_cut_leaves_two_like_faces": true, "the_crystal": {"coordination": 6.9, "bond_A": 2.144, "bader_charge_e": 2.67, "anions": ["8 O on 3 cations at 2.11 Å, -1.33 e", "8 O on 4 cations at 2.18 Å, -1.34 e"]}, "layers_of_cations_from_the_top": {"coordination": [5.0, 6.5, 6.7, 6.7, 6.5, 5.0], "bond_A": [2.039, 2.123, 2.138, 2.138, 2.123, 2.039], "bader_charge_e": [2.57, 2.64, 2.66, 2.66, 2.64, 2.57]}, "spacings_between_them_A": [2.554, 2.655, 2.571, 2.655, 2.554], "their_changes_from_the_crystal's_percent": [-1.1, 2.9, -0.4, 2.9, -1.1], "each_face's_anions_and_any_foreign_ones_inside": {"top": ["4 O on 2 cations at 1.95 Å, -1.22 e", "2 O on 3 cations at 2.09 Å, -1.33 e", "1 O on 4 cations at 2.18 Å, -1.36 e"], "bottom": ["4 O on 2 cations at 1.95 Å, -1.22 e", "2 O on 3 cations at 2.09 Å, -1.33 e", "1 O on 4 cations at 2.18 Å, -1.36 e"]}, "cell_A": [[5.117, 0.0, 0.0], [0.0, 10.126, 0.0], [0.0, 0.0, 29.5]], "fractional_positions": {"O": "0.8378 0.6850 0.7621; 0.8235 0.9727 0.7578; 0.3906 0.4624 0.7567; 0.9125 0.2600 0.7503; 0.3171 0.7156 0.7053; 0.4135 0.2069 0.6984; 0.9129 0.4884 0.6845; 0.0260 0.9828 0.6771; 0.8225 0.7362 0.6719; 0.5399 0.9855 0.6687; 0.4213 0.4832 0.6664; 0.9377 0.2342 0.6594; 0.1561 0.7927 0.6092; 0.3932 0.2781 0.6079; 0.9788 0.5205 0.5945; 0.0151 0.0233 0.5864; 0.5123 0.0210 0.5859; 0.4915 0.5143 0.5812; 0.6382 0.7814 0.5703; 0.8829 0.2858 0.5688; 0.1212 0.7110 0.5208; 0.3921 0.2138 0.5205; 0.0123 0.9772 0.5029; 0.9928 0.4750 0.5021; 0.4928 0.4750 0.4979; 0.5123 0.9772 0.4971; 0.8921 0.2138 0.4795; 0.6212 0.7110 0.4792; 0.3829 0.2858 0.4313; 0.1382 0.7814 0.4297; 0.9915 0.5143 0.4188; 0.0123 0.0210 0.4141; 0.5151 0.0233 0.4136; 0.4789 0.5206 0.4055; 0.8932 0.2781 0.3921; 0.6561 0.7927 0.3908; 0.4377 0.2342 0.3406; 0.9213 0.4832 0.3336; 0.0398 0.9855 0.3313; 0.3224 0.7362 0.3281; 0.5259 0.9828 0.3229; 0.4128 0.4884 0.3155; 0.9134 0.2069 0.3016; 0.8171 0.7156 0.2947; 0.4124 0.2599 0.2497; 0.8905 0.4624 0.2433; 0.3230 0.9726 0.2422; 0.3378 0.6850 0.2379", "Hf": "0.0015 0.8256 0.7280; 0.6051 0.5849 0.7226; 0.1733 0.3549 0.7165; 0.7632 0.1143 0.7135; 0.1554 0.6249 0.6457; 0.2716 0.1060 0.6386; 0.7183 0.3844 0.6261; 0.7787 0.8940 0.6239; 0.2427 0.3801 0.5504; 0.2722 0.8809 0.5492; 0.7566 0.1172 0.5377; 0.7436 0.6099 0.5371; 0.2436 0.6099 0.4629; 0.2566 0.1173 0.4623; 0.7722 0.8809 0.4508; 0.7427 0.3802 0.4496; 0.2787 0.8940 0.3761; 0.2183 0.3844 0.3739; 0.7715 0.1061 0.3614; 0.6554 0.6249 0.3543; 0.2631 0.1142 0.2865; 0.6731 0.3549 0.2835; 0.1050 0.5849 0.2774; 0.5014 0.8256 0.2720"}}, "notes_on_the_results": {"doubts": ["Any faces with which it leaves its phase are passed over, so its faces needn't be those that it has at other thicknesses.", "No barrier towards the lower film was calculated, so this one may only rest on a shoulder on the way there."]}, "run_times": ["a crystal's r²SCAN+rVV10 relaxation in VASP, with steps from PET-MAD, 4 runs (12 to 24 atoms): 415 to 579 s each on 16 vCPUs (AMD EPYC, Intel Xeon).", "a search of the faces with the learned potential PET-MAD, 6 runs (72 atoms): 152 to 474 s each on 16 vCPUs (AMD EPYC, Intel Xeon).", "a film's r²SCAN+rVV10 relaxation in VASP, with steps from PET-MAD, 5 runs (72 atoms): 828 to 1,499 s each on 16 vCPUs (AMD EPYC, Intel Xeon).", "relaxations with the learned potential PET-MAD, 3 runs (72 atoms): 44 to 58 s each on 8 vCPUs (AMD EPYC, Intel Xeon).", "a film's single points in VASP, in r²SCAN+rVV10, r²SCAN, PBEsol and the LDA, with Bader's charges by critic2 (72 atoms): 1,295 s on 16 vCPUs (Intel Xeon).", "a film's one-shot HSE06 single point in VASP, after one in r²SCAN+rVV10 (72 atoms): 1,438 s on 32 vCPUs (Intel Xeon).", "a crystal's single points in VASP, in r²SCAN+rVV10, r²SCAN, PBEsol and the LDA, with Bader's charges by critic2, 2 runs (24 atoms): 319 to 332 s each on 8 vCPUs (AMD EPYC, Intel Xeon).", "a crystal's one-shot HSE06 single point in VASP, after one in r²SCAN+rVV10, 3 runs (24 atoms): 238 to 367 s each on 16 vCPUs (AMD EPYC).", "a crystal's single points in VASP, in r²SCAN+rVV10, r²SCAN, PBEsol and the LDA, with Bader's charges by critic2, 2 runs (12 to 24 atoms): 176 to 325 s each on 16 vCPUs (AMD EPYC).", "a crystal's one-shot HSE06 single point in VASP, after one in r²SCAN+rVV10 (12 atoms): 135 s on 8 vCPUs (AMD EPYC).", "a crystal's r²SCAN+rVV10 relaxation in VASP, with steps from PET-MAD, 6 runs (12 atoms): 264 to 519 s each on 8 vCPUs (AMD EPYC)."]}